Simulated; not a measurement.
{"formula": "Ta3N5", "space_group": "Cmcm", "property": "point defect", "of": {"defect": "Cr on Ta's site", "site": ["Ta", "8f", 0, 0.1334, 0.56]}, "method": {"name": "r²SCAN supercell at one k-point, searched from several starting structures in PBEsol, corrected for its size, and set against HSE06's band edges, with the energies of the states that are stable or nearly so from a larger supercell of 160 atoms", "program": "VASP 6.6.1, with our DFT code for the band edges and the permittivity, and pydefect 0.10.1 for the correction", "known_error": "Twenty-nine levels of Ti to Cu, nearly all in tetrahedral semiconductors, were 0.2 eV from measured ones on average, but both in gaps of over 3.5 eV were 0.8 too high; formation energies were 0.5 eV off for Schottky and Frenkel pairs, nearly all in halides, and a like calculation of neutral oxygen vacancies was 0.8 eV off; those tests had no larger supercell. This method failed a later check on 3d metals on a host atom's site, though it would have passed without the cases in Ge. It missed 8 of 35 measured levels, and we allowed at most a fifth. With each missed one put at a band edge, it was off by 19% of the gap on average, and a guess of mid-gap by 23%. That leaves out 10 more, which it hadn't been run for. Of the 19 in hosts other than Ge it missed 1, and was off by 10%, against that guess's 24%."}, "notes": ["Where Cr has a partly filled d or f shell, its levels are less sure, since r²SCAN misplaces such a shell.", "The remaining notes are on the crystal's structure and ground state.", "The gap in r²SCAN is typically 20 to 30% too narrow, by our tests."], "caution": "Some of these results are doubtful; see the notes after them.", "structure": {"cell": {"a": 3.873, "b": 10.26, "c": 10.296}, "sites": [["Ta", "4c", 0, 0.1968, 0.25], ["Ta", "8f", 0, 0.1334, 0.56], ["N", "4c", 0, 0.7631, 0.25], ["N", "8f", 0, 0.047, 0.1188], ["N", "8f", 0, 0.3079, 0.0741]], "relaxed_in": "r²SCAN", "starting_structure": "a measured one from the Crystallography Open Database"}, "values": {"host_band_gap_eV": 2.24, "stable_charges": [1, 0, -1, -2], "transition_levels": [{"charges": "+1/0", "above_valence_band_eV": 0.78, "below_conduction_band_eV": 1.46}, {"charges": "0/-1", "above_valence_band_eV": 1.0, "below_conduction_band_eV": 1.24}, {"charges": "-1/-2", "above_valence_band_eV": 1.3, "below_conduction_band_eV": 0.94}], "formation_energy_with_fermi_level_at_valence_band_top_eV": {"+1": 1.89, "0": 2.66, "-1": 3.66, "-2": 4.96}, "formation_energy_with_fermi_level_in_mid_gap_eV": 2.54, "growth_for_these_energies": {"chemical_potentials_from_elements_at_0_K_eV": {"Cr": -0.7, "Ta": -1.7}, "in_equilibrium_with": ["solid CrN from the Materials Project", "solid TaN from the Materials Project"]}, "unpaired_electrons": {"+1": 0, "0": 1, "-1": 2, "-2": 3}, "capture_of_a_carrier": {"charge_before": 0, "captures": "electron", "zero_phonon_line_eV": 1.24, "relaxation_energy_eV": 0.81, "mean_phonon_energy_meV": 68, "huang_rhys_factor": null, "classical_barrier_to_nonradiative_capture_eV": 0.06, "emission_peak_if_radiative_eV": null, "emission_width_at_300_K_eV": null}}, "ground_state": {"method": "r²SCAN", "program": "our DFT code", "energy_above_hull_meV_per_atom": 0, "magnetic_order": "none"}, "notes_on_the_results": {"notes": ["Charges from +1 to −3 were calculated, in a supercell of 80 atoms whose images lie 10.3 Å apart. There, at one mean-value k-point, away from Γ, VASP relaxed 66 defect structures with PBEsol, and then, with r²SCAN, the best at each charge that the defect held. A relaxation stops, often at its first step in the second functional, once it is predicted to gain under 4 meV more in the first or 8 meV in the second, and that gain is counted. One that runs out of steps may have up to 50 meV left. The size correction (after Kumagai and Oba) uses a static permittivity of 33 to 56 by axis. Each of two sites of Ta had its own search through the charges. The numbers here are for the site Ta2, on which the defect costs least in r²SCAN, to within 0.05 eV, at a charge of 0.", "Aligned by the mean electrostatic potential, HSE06's valence-band top lies 0.43 eV below r²SCAN's, and its conduction-band bottom 0.22 eV above r²SCAN's, whose gap is 1.58 eV with the supercell's settings. These values leave out spin–orbit coupling, which hardly changes the ground state's gap. Unless it is said below, a deep level stays put while those edges move, so its depth changes by that edge's shift.", "With r²SCAN, VASP also relaxed the states that are stable or nearly so in a larger supercell, of 160 atoms whose images lie 12.9 Å apart, and corrected them likewise. That changed their energies by +0.02 eV at +1, −0.03 eV at 0, +0.01 eV at −1 and +0.04 eV at −2. The results include those changes, while the structures, the relaxation that follows a capture and any other state's energy are the first cell's. Counting from the valence-band top, the first cell alone gave (+1/0) at 0.82 eV; (0/−1) at 0.96 eV; (−1/−2) at 1.27 eV.", "At a charge of +1, it has 5 N at 1.66 to 2.44 Å, where Ta had 6 N at 1.95 to 2.26 Å (of which 1 N is now 2.48 Å away). At a charge of 0, with one unpaired electron and 77% of the atoms' spin on one Cr, it has 5 N at 1.66 to 2.17 Å, where Ta had 6 N at 1.95 to 2.26 Å (of which 1 N is now 2.49 Å away). At a charge of −1, with two unpaired electrons and 86% of the atoms' spin on one Cr, it has 5 N at 1.86 to 2.20 Å, where Ta had 6 N at 1.95 to 2.26 Å (of which 1 N is now 2.43 Å away). At a charge of −2, with three unpaired electrons and 90% of the atoms' spin on one Cr, it has 6 N at 2.01 to 2.24 Å, where Ta had 6 N at 1.95 to 2.26 Å.", "By these energies the crystal can't form from N₂ at 1000 K and 1 bar (−1.03 eV for N), so the growth that needs the least of that gas is taken, whether or not it is the best.", "At a charge of 0 the defect can capture an electron from the conduction-band bottom, which frees 1.24 eV. The atoms then move, by 3.8 amu^½ Å in mass-weighted distance, and give 0.81 eV to phonons, so the emission peaks at 0.43 eV. Of that relaxation, 0.16 eV is the correction for the cell's size, mostly for the ions' polarisation beyond it. The motion and its forces are only those within the cell. By the forces that set off that motion, the phonons' mean energy is 68 meV, and so the Huang–Rhys factor is 12. That makes the band 0.55 eV wide at half its height in the cold, and 0.59 eV at 300 K. The two states' parabolas cross 0.06 eV up, which is the classical barrier to capture without light. Any error in HSE06's gap passes into these energies. Stiff modes rule the phonons' mean energy, and far softer ones the atoms' motion, so that Huang–Rhys factor can't be trusted. This isn't the light of a transition within Cr's own d or f shells, which wasn't calculated. By these energies so much of what the capture frees goes to phonons that it would hardly give light, so its peak and width are only for information. In our tests in GaN, this method's emission peaks were 0.15 to 0.9 eV too low.", "The levels on the other site are only for information, and are from r²SCAN's energies in the first supercell, counted from HSE06's valence-band top. On Ta1 it costs 0.23 eV more in mid-gap, and has (+1/0) at 0.38 eV; (0/−1) at 0.57 eV; (−1/−2) at 1.08 eV.", "With the Fermi level at the valence-band top, the formation energy is 9.05 eV at a charge of −3. By these runs that charge is never stable, and in a larger cell the defect may not keep it.", "The charge 0 is stable by only 0.11 eV, which is within this method's error, so it may not be stable at all. Only the nearest neighbours are listed, so longer bonds may be left out. An element's sites are numbered in the order in which the structure lists them.", "The functionals r²SCAN and HSE06 agree that this defect can turn positive (a donor level) or negative (an acceptor level), and that it is stable at a charge of +1, 0, −1 and −2. A level counts here however deep it is, and needn't dope the crystal. The defect has no settled list of charges in DD-RSH-CAM. Of the levels that can be compared, (+1/0) differs most: r²SCAN and HSE06 put it 35% and 17% of the way up their gaps, and differ by 18% of the gap. Levels that aren't settled in DD-RSH-CAM are left out of this comparison, and the functionals may differ more on those. These results aren't independent: each hybrid starts from r²SCAN's structures and spins and tries no other charge, and r²SCAN takes HSE06's band edges.", "Across a series of dopants on Ta's site in this crystal, r²SCAN and HSE06 agree on the trend of the levels that both give as values. Among 7 dopants, 10 pairs of those levels have the same charges and lie at least 5% of the gap apart in some functional, and both put 10 of these pairs in the same order. That leaves out any level that one of them doesn't settle, on which they may agree less. On whether a dopant can turn positive, negative, both or neither anywhere in the gap, they agree for 10 of the 10 whose stable charges both give. DD-RSH-CAM has too few of those levels to be compared."]}, "run_times": {"this_property": ["Our DFT code, r²SCAN single point (16 atoms, 48 k-points): 7 s on 4 vCPUs (AMD EPYC).", "Our DFT code, HSE06 single point with band energies (16 atoms, 81 k-points, bands at 10 k-points): 2.4 min on 16 vCPUs (AMD EPYC).", "Our DFT code, r²SCAN single point with band energies (16 atoms, 96 k-points, bands at 4 k-points): 10 s on 4 vCPUs (AMD EPYC).", "Our DFT code, r²SCAN DFPT Γ-point phonons, permittivity and Born charges with their ground state (16 atoms, 80 k-points, further k-points of its own for the field's response): 58 s on 16 vCPUs (Intel Xeon).", "pydefect, finite-size charge corrections, 74 runs: 1 to 3 s each on 4 vCPUs (AMD EPYC), summing to 3.0 min.", "Its runs, timed or not, include those on the perfect crystal, and any on an element, but not those behind its hull of competing phases."]}}